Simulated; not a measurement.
{"step": "Rh(acac)2* + O* → Rh(CH3C(O)CHC(CH2)O)(acac)* + OH*", "abbreviations": {"acac": "acetylacetonate, C5H7O2"}, "face": "Rh(100)", "about": "Part of a network of reactions for the thermal atomic layer deposition of Rh on itself. The slab was cut from the crystal at rev-vdW-DF2's lattice (a = 3.811 Å), and is 7.6 Å thick, with its lowest 60% of atoms held. In rev-vdW-DF2 its surface energy is 14% above that of the lowest face that was tried, (111). In rev-vdW-DF2's tests of this slab with Cl, CO and an adatom, a finer k-mesh than the energies' moved an energy of adsorption by up to 0.01 eV (0.6%), a wider cell (where the site was the same) by 0.007 eV (0.4%), and more held layers by 0.02 eV (1.1%), where the percentages are of those energies' mean size.", "method": "Plane-wave PAW DFT in our DFT code. rev-vdW-DF2 made the structures and vibrations, from starts that learned potentials proposed, and r²SCAN+rVV10, optB88-vdW and RPBE are single points on those structures. optB88-vdW is close kin to rev-vdW-DF2, so their agreement shows little, and RPBE has no dispersion, so it binds large fragments too weakly. A star marks what is adsorbed. Each fragment is alone in its cell on a clean face, where a film that grows is crowded and rough. Energies are electronic, with no zero-point energy unless they say so. The slab is Rh125, with its lowest 75 atoms held, in a cell of 1.82 nm² by 25 Å, with a dipole correction. Its k-mesh is 2×2 shifted for structures and 3×3 shifted for energies, which are extrapolated from a Gaussian smearing of 0.2 eV. Each energy had a search for lower electronic states. rev-vdW-DF2's also tested for a magnet, and the other methods have spin only where it found one. Wavenumbers are with the slab held still, so by the reduced mass the stretch of a bond to one of its atoms is too low, by up to about half where that atom is much the lighter. Reactants and products are each at their lowest found, and apart, from runs that aren't among those timed here. Atoms count as bonded within 1.22 times the sum of their covalent radii plus 0.1 Å, and hollows of different stacking aren't told apart.", "search": "The learned potential PET-MAD began 18 scans and 40 guesses with the bonds half made, and refined the lowest, which it also tried at 24 other places. Another learned potential climbed from 32 copies of the lowest tops. DFT tried 4 of the lowest paths, and a lower one may exist. Moves between sites and conformers are taken to be faster than the step. One calculator jumped between all these structures, which is the likely cause of any warning on its trajectory's energy.", "known_errors": ["Against 15 barriers of small molecules on Ru, Rh, Ir and NiAl, derived from measurements (three are those of functionals that match molecular beams, one of them RPBE), the mean absolute error was 0.41 eV (46% of the mean size) in rev-vdW-DF2, 0.50 (55%) in r²SCAN+rVV10, 0.35 (39%) in optB88-vdW and 0.16 (18%) in RPBE. On average rev-vdW-DF2 put the 7 from the gas 0.56 eV (77%) too low, the 5 splittings on the surface 0.29 eV (31%) too low and the 3 recombinations 0.28 eV (22%) too high. In rev-vdW-DF2, 29 differences between them of over 0.2 eV (0.87 on average) were 58% off, and 86% had the right sign. So rev-vdW-DF2 missed our pass mark (0.2 eV and 25%, with differences under 50% off and 85% right in sign). RPBE met it. Trends between faces are barely tested. No measured case had a halogen, a precursor or a large ligand, or was on Mo or a silicide.", "In all 26 whole reactions that were checked against tabulated enthalpies (of metal halides, carbonyls and RuO₄), all four methods put the way from the gaseous precursor to the film too far uphill, by a mean 1.6 to 1.9 eV a molecule (47% to 57% of the mean size). Their spread doesn't show this error, and how it's shared among the steps is unknown.", "A random 162 steps were searched again on PET-MAD alone, about three times as hard and from another seed. In rev-vdW-DF2 its top was over 0.1 eV lower (about 14% of a typical barrier) in 24, and that much higher in 11. Only 10 of the lower ones were converged saddles that lead to the products, and those were at most 0.5 eV lower.", "As a test of the program alone, VASP made r²SCAN+rVV10 single points on the same structures for 1099 steps of smaller fragments without spin. Its barriers differed from our DFT code's by a mean 0.004 eV (0.6% of their mean size), and by at most 0.03."], "outcome": "The top is a saddle that was converged on DFT's forces, with a negative curvature along its mode. DFT relaxations from its two sides gave the structures before and after it. Those could stop at 0.05 eV/Å, so either may be a shelf and no true minimum.", "top_above_the_reactants_eV": {"rev-vdW-DF2": 0.76, "r²SCAN+rVV10": 0.81, "optB88-vdW": 0.75, "RPBE": 0.72, "range": "0.09 eV, 12% of their mean size (0.06 eV without RPBE)"}, "reaction_energy_eV": {"rev-vdW-DF2": -0.41, "r²SCAN+rVV10": -0.4, "optB88-vdW": -0.42, "RPBE": -0.6, "range": "0.20 eV, 44% of their mean size (0.02 eV without RPBE)", "signs": "agree"}, "rates": {"about": "By transition-state theory, at kT/h over the highest in free energy of the top and the two sides, with no tunnelling, diffusion or count of equivalent paths. Where two fragments meet, a constant is per site, and is to be multiplied by both coverages. The adsorbate's atoms vibrate harmonically on a rigid slab, with imaginary modes and those under 50 cm⁻¹ raised to that, which understates the entropy of what is loosely bound.", "°C": [200, 300, 400], "forward": {"rev-vdW-DF2_zero_point_change_to_the_top_eV": -0.1, "rev-vdW-DF2_prefactor_over_the_top_at_300_°C_per_s": "8.5e+11", "log10_rate_constant_per_s": {"rev-vdW-DF2": [4.9, 6.1, 7.0], "r²SCAN+rVV10": [4.3, 5.6, 6.6], "optB88-vdW": [5.0, 6.2, 7.1], "RPBE": [5.3, 6.4, 7.2], "range": [1.0, 0.8, 0.6], "range_without_RPBE": [0.7, 0.6, 0.5]}}, "backward": {"rev-vdW-DF2_zero_point_change_to_the_top_eV": -0.16, "rev-vdW-DF2_prefactor_over_the_top_at_300_°C_per_s": "1.9e+12", "log10_rate_constant_per_s": {"rev-vdW-DF2": [1.6, 3.5, 4.8], "r²SCAN+rVV10": [1.0, 3.0, 4.4], "optB88-vdW": [1.5, 3.4, 4.8], "RPBE": [-0.1, 2.1, 3.6], "range": [1.7, 1.4, 1.2], "range_without_RPBE": [0.6, 0.5, 0.4]}}}, "in_rev-vdW-DF2": {"apart": {"Rh(acac)2*": "Rh to 1 Rh; C to 1 Rh (×6); O to 1 Rh (×2)", "O*": "O to 4 Rh", "Rh(CH3C(O)CHC(CH2)O)(acac)*": "Rh to 1 Rh; C to 1 Rh (×4); C to 2 Rh; O to 1 Rh", "OH*": "O to 2 Rh"}, "along_the_path": {"before": {"eV_against_the_top_on_the_structures_mesh": -0.8, "parting_C2–H5_Å": 1.1, "forming_H5–O30_Å": 2.85, "bonded": "Rh to 1 Rh; C to 1 Rh (×6); O to 1 Rh (×3); O to 4 Rh"}, "top": {"eV_against_the_top_on_the_structures_mesh": 0.0, "parting_C2–H5_Å": 1.38, "forming_H5–O30_Å": 1.2, "bonded": "Rh to 1 Rh; O to 1 Rh (×3); C to 1 Rh (×5); O to 2 Rh"}, "after": {"eV_against_the_top_on_the_structures_mesh": -0.18, "parting_C2–H5_Å": 1.92, "forming_H5–O30_Å": 1.0, "bonded": "Rh to 1 Rh; O to 1 Rh (×3); C to 1 Rh (×5); O to 2 Rh"}}, "at_the_top": {"bonds_to_the_slab_Å": {"Rh1–Rh(s)": [2.4], "O7–Rh(s)": [2.28], "C8–Rh(s)": [2.19], "C10–Rh(s)": [2.19], "C20–Rh(s)": [2.35], "O21–Rh(s)": [2.21], "C22–Rh(s)": [2.19], "C24–Rh(s)": [2.15], "O29–Rh(s)": [2.25], "O30–Rh(s)": [1.99, 1.99]}, "own_bonds_Å": {"C2–H5": 1.38, "C2–C6": 1.41, "Rh1–O7": 2.05, "C6–O7": 1.34, "C6–C8": 1.46, "C8–C10": 1.49, "C10–C11": 1.52, "Rh1–O15": 1.97, "C10–O15": 1.33, "C16–C20": 1.51, "Rh1–O21": 2.05, "C20–O21": 1.35, "C20–C22": 1.43, "C22–C24": 1.47, "C24–C25": 1.51, "Rh1–O29": 2.01, "C24–O29": 1.34, "H5–O30": 1.2}, "bader_charge_e": -1.22, "bader_charges_e": {"Rh1": 0.94, "C2": -0.14, "C6": 0.59, "O7": -1.04, "C8": -0.11, "C10": 0.58, "C11": 0.01, "O15": -1.0, "C16": 0.03, "C20": 0.55, "O21": -1.02, "C22": -0.09, "C24": 0.55, "C25": 0.01, "O29": -1.0, "O30": -0.86}, "work_function_eV": {"clean": 5.37, "with_it": 4.52}, "d_band_centre_of_the_bonded_atoms_when_clean_eV": -1.69, "largest_move_of_a_slab_atom_Å": 0.18, "wavenumbers_cm-1": "1142i 60 70 77 102 147 149 158 165 172 179 185 195 206 215 226 232 245 249 262 280 287 316 327 335 365 366 377 397 432 455 474 498 546 559 577 590 625 637 653 685 789 789 851 861 891 902 955 960 974 980 985 992 995 1001 1108 1113 1170 1180 1231 1236 1266 1271 1279 1297 1328 1338 1343 1378 1395 1397 1404 1406 1411 1414 1426 1466 2854 2894 2905 2925 2949 2961 2981 3005 3013 3017 3021 3025 3112", "structure_Å": "Rh1 0.00 0.00 2.28; C2 -1.49 -3.76 3.27; H3 -0.56 -4.00 3.80; H4 -2.42 -4.02 3.78; H5 -1.46 -4.74 2.31; C6 -1.47 -2.55 2.55; O7 -0.28 -2.03 2.24; C8 -2.72 -1.90 2.12; H9 -3.60 -2.43 2.51; C10 -2.90 -0.43 2.21; C11 -4.22 0.03 2.79; H12 -5.07 -0.52 2.34; H13 -4.36 1.11 2.64; H14 -4.22 -0.18 3.88; O15 -1.91 0.40 2.54; C16 1.45 3.97 2.90; H17 1.27 3.83 3.98; H18 2.39 4.53 2.77; H19 0.61 4.56 2.50; C20 1.51 2.61 2.25; O21 0.30 2.03 2.16; C22 2.75 1.91 2.22; H23 3.60 2.47 2.62; C24 2.97 0.46 2.21; C25 4.23 -0.04 2.88; H26 4.13 0.10 3.97; H27 5.12 0.53 2.54; H28 4.38 -1.11 2.67; O29 1.96 -0.43 2.24; O30 -1.44 -5.60 1.48; Rh(s) -0.09 -0.06 -0.11; Rh(s) -0.06 -2.74 0.09; Rh(s) -2.81 -2.72 0.09; Rh(s) -2.85 -0.07 0.04; Rh(s) 2.60 2.66 0.17; Rh(s) -0.14 2.63 0.08; Rh(s) 2.69 -0.08 0.15; Rh(s) -2.85 -5.48 0.09; Rh(s) -0.04 -5.47 0.08"}}, "notes": ["Whatever has over nine atoms other than H is in a wider cell than the rest. Each energy is taken against its own cell's clean slab."], "run_times": ["a search for a fragment's poses with the learned potential PET-MAD (154 atoms): 1,395 s on 16 vCPUs (AMD EPYC).", "a search for a step's saddles with the learned potential PET-MAD (155 atoms): 4,721 s on 16 vCPUs (Intel Xeon).", "rev-vdW-DF2 search for a saddle and its ends in our DFT code, with the learned potential PET-MAD choosing the steps, 2 runs (155 atoms): 1,896 to 3,511 s each on 16 vCPUs (AMD EPYC).", "rev-vdW-DF2 relaxation of a slab in our DFT code (125 atoms): 209 s on 16 vCPUs (Intel Xeon).", "a run of our DFT code that needed more memory, 2 runs (125 to 155 atoms): 244 to 912 s each on 16 vCPUs (AMD EPYC, Intel Xeon).", "rev-vdW-DF2 single point on a slab in our DFT code, with a search for lower electronic states, 2 runs (125 to 155 atoms): 602 to 1,073 s each on 32 vCPUs (AMD EPYC, Intel Xeon).", "r²SCAN+rVV10 single point on a slab in our DFT code, with a search for lower electronic states, 2 runs (125 to 155 atoms): 561 to 608 s each on 16 vCPUs (Intel Xeon).", "optB88-vdW single point on a slab in our DFT code, with a search for lower electronic states, 2 runs (125 to 155 atoms): 151 to 255 s each on 16 vCPUs (AMD EPYC).", "RPBE single point on a slab in our DFT code, with a search for lower electronic states, 2 runs (125 to 155 atoms): 285 to 291 s each on 16 vCPUs (Intel Xeon).", "rev-vdW-DF2 single point on a slab in our DFT code, with a search for lower electronic states (125 atoms): 210 s on 16 vCPUs (Intel Xeon).", "searches for saddles and their ends with a learned potential, and not DFT (155 atoms): 18 s on one shared H100.", "rev-vdW-DF2 force constants of an adsorbate by finite differences in our DFT code, 5 runs (155 atoms): 1,507 to 5,747 s each on 16 vCPUs (AMD EPYC, Intel Xeon)."]}